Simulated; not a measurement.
{"formula": "C19H18N2", "space_group": "P-1", "property": "refractive index and optical absorption", "method": {"name": "r²SCAN+rVV10 by independent particles, moved to HSE06's gap, without excitons, local fields, phonons or spin–orbit coupling", "program": "dft", "known_error": "In our tests on three crystals of molecules or rare-gas atoms the refractive index was 6 to 9% too high, partly because their relaxed cells are denser than the measured ones."}, "notes": ["Local fields, which are strong in a molecule or a molecular ion, would lower the index most along its bonds, and can halve the birefringence.", "The onsets rest on HSE06's gap, which is too narrow in such crystals, and leave out excitons, which lower a real edge and so take back much of that error, or reverse it. In our two tests, that gap lay 0.3 and 0.4 eV above the measured edge of absorption.", "Coordinates of k are in the reciprocal axes of the conventional cell.", "The remaining notes are on the crystal's structure and ground state.", "In a crystal of molecules, the gap in r²SCAN+rVV10 was typically 35 to 45% narrower than by G₀W₀ in our tests."], "structure": {"cell": {"a": 7.336, "b": 9.382, "c": 11.071, "alpha": 80.15, "beta": 75.38, "gamma": 76.55}, "sites": [["C", "2i", 0.0787, 0.163, 0.124], ["C", "2i", 0.0937, 0.7927, 0.9328], ["C", "2i", 0.1129, 0.6714, 0.024], ["C", "2i", 0.2286, 0.8699, 0.3731], ["C", "2i", 0.2293, 0.3091, 0.3614], ["C", "2i", 0.2394, 0.5986, 0.4327], ["C", "2i", 0.2434, 0.3292, 0.4893], ["C", "2i", 0.2489, 0.7323, 0.4641], ["C", "2i", 0.2419, 0.8738, 0.8939], ["C", "2i", 0.2524, 0.4691, 0.5186], ["C", "2i", 0.2507, 0.2127, 0.5827], ["C", "2i", 0.2699, 0.2326, 0.7021], ["C", "2i", 0.2756, 0.7383, 0.5852], ["C", "2i", 0.2764, 0.4774, 0.6411], ["C", "2i", 0.2758, 0.6285, 0.0742], ["C", "2i", 0.2731, 0.1107, 0.8037], ["C", "2i", 0.2893, 0.6145, 0.6712], ["C", "2i", 0.4043, 0.8315, 0.9462], ["C", "2i", 0.4222, 0.7087, 0.0356], ["H", "2i", -0.002, 0.6096, 0.0559], ["H", "2i", 0.0348, 0.1476, 0.2264], ["H", "2i", 0.0893, 0.9431, 0.402], ["H", "2i", 0.1049, 0.3841, 0.3331], ["H", "2i", 0.1664, 0.0573, 0.0962], ["H", "2i", 0.1673, 0.2469, 0.0958], ["H", "2i", 0.2202, 0.5938, 0.3397], ["H", "2i", 0.2161, 0.1966, 0.3586], ["H", "2i", 0.2379, 0.845, 0.2788], ["H", "2i", 0.2425, 0.1038, 0.5666], ["H", "2i", 0.2845, 0.8426, 0.6111], ["H", "2i", 0.2906, 0.5305, 0.1416], ["H", "2i", 0.3082, 0.6183, 0.7645], ["H", "2i", 0.3128, 0.1326, 0.8869], ["H", "2i", 0.3398, 0.9319, 0.3687], ["H", "2i", 0.3577, 0.3311, 0.2913], ["H", "2i", 0.451, 0.3256, 0.9248], ["H", "2i", 0.4811, 0.1066, 0.0879], ["N", "2i", 0.2276, 0.9895, 0.7968], ["N", "2i", 0.2864, 0.3596, 0.7309]], "relaxed_in": "r²SCAN+rVV10", "starting_structure": "a measured one from the Crystallography Open Database"}, "values": {"refractive_index_at_long_wavelengths": 1.87, "electronic_permittivity": 3.56, "refractive_index_at_589_nm": 1.98, "refractive_index_at_589_nm_by_polarisation": {"at 42° from a": 1.63, "at 29° from c": 1.89, "at 29° from b": 2.42}, "birefringence_at_long_wavelengths": 0.604, "birefringence_at_589_nm": 0.797, "abbe_number": 9.0, "onset_of_direct_absorption_at_1_per_μm_eV": 3.23, "onset_above_band_gap_eV": 0.02, "onset_of_direct_absorption_at_10_per_μm_eV": 3.24, "direct_absorption_at_589_nm_per_μm": 0, "efficiency_of_an_ideal_solar_cell_0.5_μm_thick_by_direct_absorption_percent": 2.7}, "ground_state": {"method": "r²SCAN+rVV10", "program": "dft", "energy_above_hull_meV_per_atom": 150, "magnetic_order": "none"}, "notes_on_the_results": {"notes": ["Every transition is moved up by 0.70 eV, which makes the least direct gap 3.23 eV, as in HSE06. The band gap in HSE06 is 3.21 eV, and without phonons nothing is absorbed between the two.", "The transition across r²SCAN+rVV10's least direct gap, at the zone-boundary point k = (0, 0.5, 0.5), is forbidden or nearly so: its Kane energy 2|p|²/m is under 0.01 eV. The first transition at that point whose mean Kane energy is 1 eV or more lies 0.24 eV higher. But absorption is strong just above that gap, so the transition across the least direct gap doesn't describe the edge.", "Some polarisation reaches 1 per μm at 3.23 eV, and at 3.97 eV all of them do, a spread of 0.74 eV. The first polarisation lies at 23° from b and the last at 16° from a, 66° apart.", "Up to 10 eV, the mean ε₂, smoothed by 0.1 eV, has 5 peaks, of which the lowest in energy and the most prominent are 4.3 at 3.5 eV, 3.5 at 4.3 eV, 2.8 at 5.1 eV and 2.8 at 5.9 eV.", "The mean indices, the absorption, its onsets and the efficiency are from n and k averaged over the three principal polarisations, whose permittivities are the eigenvalues of the complex tensor. The electronic permittivity is the mean of those eigenvalues in the static limit, and so needn't be the mean index squared.", "The remaining notes are on the crystal's structure and ground state.", "Its volume ends 8% smaller than in the measured structure from which it began. The calculation leaves out thermal and zero-point expansion."]}, "run_times": {"this_property": ["HSE06 single point with band energies (78 atoms, 12 k-points, bands at 7 k-points): 29 s on 32 vCPUs (AMD EPYC).", "r²SCAN+rVV10 single point with independent-particle optics (78 atoms, 24 k-points, 283 bands, k·p interpolation between the k-points): 75 s on 16 vCPUs (Intel Xeon).", "r²SCAN+rVV10 single point with independent-particle optics (78 atoms, 24 k-points, 1 k-point for the optics, 107 empty bands): 37 s on 16 vCPUs (Intel Xeon).", "Together these used 45 vCPU-minutes."]}}